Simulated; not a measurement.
{"formula": "Cu3Au3Ga2", "space_group": "R32", "property": "Mössbauer parameters", "of": {"nucleus": "197Au"}, "method": {"name": "r²SCAN", "program": "dft", "known_error": "Those of linear gold(I) were 11 to 38% too small, and those of square-planar gold(III) up to 1.9 mm/s off, most of all where the measured one is near zero."}, "notes": ["Spin–orbit coupling is left out, which can move the gradients at and beside Au. In our tests it moved some heavy elements' by next to nothing, and Bi's in Bi₂Se₃ by over half."], "values": {"sites": {"Au": {"isomer_shift_mm_per_s": null, "quadrupole_splitting_mm_per_s": -2.08, "Vzz_1e21_V_per_m2": -19.4, "asymmetry": 0.25, "Vzz_axis": "towards a neighbouring Cu"}}}, "structure": {"cell": {"a": 6.9, "c": 8.722}, "sites": [["Cu", "9d", 0.2234, 0, 0], ["Au", "9e", 0.7471, 0, 0.5], ["Ga", "6c", 0, 0, 0.2517]], "relaxed_in": "r²SCAN", "starting_structure": "a calculated one from the Alexandria database"}, "ground_state": {"method": "r²SCAN", "program": "dft", "energy_above_hull_meV_per_atom": 85, "magnetic_order": "none"}, "notes_on_the_results": {"notes": ["The parameters are for atoms at rest. Velocities are for the γ ray of 77.3 keV. The splitting has the sign of eQVzz, for the ground level's tabulated quadrupole moment Q of +547 mb (Stone, IAEA, INDC(NDS)-0833, 2021).", "At Au the isomer shift comes out as +1.51 mm/s.", "By Löwdin's projections in the DFT code, Au's d orbitals hold 9.66 electrons, and dxy + dx²−y² − (dxz + dyz)/2 − dz² is +0.01, with z along the axis of Vzz. These counts move charge from anions to cations, so they compare only between sites with like neighbours, and to about 0.03 electron. A positive imbalance makes Vzz more positive, but uneven p orbitals, which aren't counted, often outweigh it.", "The isomer shift is against a source in Pt, from the density at the nucleus by a straight line that is fitted to the measured shifts of 12 sites. It misses those by nearly a fifth of their range, so the shift isn't given as a value."]}, "run_times": {"this_property": ["r²SCAN single point with electric field gradients (8 atoms, 3,456 k-points): 3.0 min on 4 vCPUs (Intel Xeon).", "r²SCAN single point with electric field gradients on a coarser k-mesh as a check (8 atoms, 1,458 k-points): 53 s on 4 vCPUs (Intel Xeon).", "r²SCAN single point (8 atoms, 686 k-points): 48 s on 4 vCPUs (Intel Xeon).", "Together these used 19 vCPU-minutes."]}}